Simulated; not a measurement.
{"formula": "BiMn2Cl8", "space_group": "P-1", "property": "one free layer's structure and bands, and the energy to peel it off the crystal", "method": {"name": "r²SCAN+U+rVV10 (U = 1.7 eV on Mn), with HSE06 for the gap that is marked so", "program": "dft", "known_error": "Layers with moments or a Hubbard U are all but untested against measurement, and in our tests of r²SCAN+rVV10 on others its exfoliation energies lay within the wide scatter of measurements for three crystals and 35% under the one measurement for a fourth, the gaps of 11 monolayers were on average a fifth narrower than tunnelling spectra give on a substrate (which itself narrows them), and the ionisation energies of three dichalcogenides were within 0.15 eV of the usual values on a substrate, so that with the narrow gaps their affinities came out 0.4 to 0.6 eV too large, while wide-gap BN's ionisation energy was 1.5 eV too small. Those tests were all without HSE06."}, "notes": ["The gap is called direct or indirect in the zone of the layer's magnetic cell.", "Here k is in the reciprocal vectors of the layer's cell.", "The layer's gap and levels depend on the Hubbard U, and on the program: in our tests on three such layers, two programs' gaps differed by 0.03 to 0.5 eV.", "The layer's other figures leave out spin–orbit coupling.", "The free layer keeps the order of spins that it has within the crystal, and no other was tried.", "The shortest contact between the crystal's layers is Cl–Cl.", "The layer was relaxed with about 14 Å of vacuum between its images, keeping its symmetry, and wasn't tested for distortions or unstable vibrations. Its cell is converged to about 0.3% by its stress, with any steps made between relaxations in fixed cells.", "The space group and the ground state are the bulk crystal's, as are the sizes of the errors in the later notes, though their warnings about the method hold for the layer too.", "The remaining notes are on the crystal's structure and ground state.", "In our tests on five chlorides and bromides, the gap in r²SCAN with a U was up to 1.5 eV too narrow.", "r²SCAN+U+rVV10 can choose the wrong magnetic order, or give one to a crystal that really has none."], "caution": "Some of these results are doubtful; see the notes after them.", "structure": {"free_layer": {"layer_group_in_its_standard_setting": "p-1", "cell": {"a": 7.557, "b": 12.5, "gamma": 98.33}, "columns": ["element", "x", "y", "height_Å", "moment_within_its_sphere_μB"], "atoms": [["Bi", 0.0, 0.0, 0.0, 0.0], ["Bi", 0.5, 0.0, 0.0, 0.0], ["Mn", 0.4328, 0.6311, -0.467, -4.13], ["Mn", 0.9328, 0.6311, -0.467, 4.13], ["Mn", 0.0672, 0.3689, 0.467, 4.13], ["Mn", 0.5672, 0.3689, 0.467, -4.13], ["Cl", 0.2083, 0.6742, -1.895, 0.06], ["Cl", 0.7083, 0.6742, -1.895, -0.06], ["Cl", 0.2404, 0.963, -1.883, 0.0], ["Cl", 0.7404, 0.963, -1.883, 0.0], ["Cl", 0.3777, 0.4424, -1.189, 0.06], ["Cl", 0.8777, 0.4424, -1.189, -0.06], ["Cl", 0.0428, 0.2095, -0.86, -0.02], ["Cl", 0.5428, 0.2095, -0.86, 0.02], ["Cl", 0.4572, 0.7905, 0.86, 0.02], ["Cl", 0.9572, 0.7905, 0.86, -0.02], ["Cl", 0.1223, 0.5576, 1.189, -0.06], ["Cl", 0.6223, 0.5576, 1.189, 0.06], ["Cl", 0.2596, 0.037, 1.883, 0.0], ["Cl", 0.7596, 0.037, 1.883, 0.0], ["Cl", 0.2917, 0.3258, 1.895, -0.06], ["Cl", 0.7917, 0.3258, 1.895, 0.06]], "relaxed_in": "r²SCAN+U+rVV10 (U = 1.7 eV on Mn)"}, "bulk_crystal": {"cell": {"a": 3.784, "b": 8.884, "c": 8.976, "alpha": 91.03, "beta": 99.43, "gamma": 94}, "sites": [["Bi", "1a", 0, 0, 0], ["Mn", "2i", 0.2368, 0.3333, 0.4028], ["Cl", "2i", 0.102, 0.2803, 0.1379], ["Cl", "2i", 0.2318, 0.8232, 0.5295], ["Cl", "2i", 0.3327, 0.4639, 0.6508], ["Cl", "2i", 0.446, 0.1081, 0.8143]], "relaxed_in": "r²SCAN+U+rVV10 (U = 1.7 eV on Mn)", "starting_structure": "a calculated one from the Alexandria database"}}, "values": {"exfoliation_energy_meV_per_Å2": 9.6, "exfoliation_energy_meV_per_atom": 41, "exfoliation_energy_from_a_better_stacking_meV_per_Å2": 10.5, "layer_band_gap_eV": 0.19, "layer_gap_is_direct": null, "layer_least_direct_gap_eV": 0.21, "layer_least_direct_gap_at": "k = (0.5, −0.5)", "layer_band_gap_hse06_eV": 0.57, "layer_band_gap_with_spin_orbit_eV": 0.19, "layer_ionisation_energy_eV": 7.31, "layer_electron_affinity_eV": 7.12, "layer_magnetic_order": "antiferromagnetic", "layer_thickness_between_outermost_nuclei_Å": 3.79, "layer_strain_when_freed_percent": {"least": -0.5, "greatest": 0.6}, "layer_spacing_in_the_crystal_Å": 6.36, "shortest_contact_between_layers_Å": 3.53}, "ground_state": {"method": "r²SCAN+U+rVV10", "program": "dft", "energy_above_hull_meV_per_atom": 58, "magnetic_order": "antiferromagnetic"}, "notes_on_the_results": {"notes": ["By an estimate from runs of rigid layers, the crystal would gain 0.9 meV/Å² by sliding its layers to another stacking.", "The layer's gap comes out indirect, with its valence top at k = (0, 0.5) and its conduction bottom at k = (0.5, −0.5), but by under 0.1 eV, too little for the method to settle.", "In HSE06, by the DFT code, at the same positions and without spin–orbit coupling, the layer's gap is 0.57 eV. The crystal's gap in HSE06 is 0.44 eV.", "In the DFT code's r²SCAN+U+rVV10, the layer's gap is 0.19 eV with spin–orbit coupling and 0.19 eV without. The gaps alone don't show whether it has inverted the bands. The run with the coupling was started with the spins along the layer's normal.", "The cell given is the layer's magnetic one, with 2 times the area of its chemical cell.", "Its electrons with a Hubbard U keep the orbitals that they fill in the crystal."]}, "run_times": {"this_property": ["r²SCAN+U+rVV10 single point, 13 runs (22 atoms, spin-polarised): from 79 s (12 k-points, cell with vacuum) to 5.0 min (440 k-points) on 16 vCPUs (Intel Xeon), summing to 35 min.", "r²SCAN+U+rVV10 relaxation in a fixed cell, 5 runs (22 atoms, 40 k-points, spin-polarised, cell with vacuum, 5 steps): 77 s to 4.8 min each on 16 vCPUs, summing to 17 min.", "r²SCAN+U+rVV10 single point with band energies, 5 runs (22 atoms, spin-polarised, cell with vacuum): from 32 s (8 k-points, bands at 12 k-points) to 10 min (12 k-points, bands at 125 k-points) on 16 vCPUs (Intel Xeon), summing to 22 min.", "HSE06 single point with band energies, 3 runs (22 atoms, 4 k-points, spin-polarised, cell with vacuum): from 1.9 min (bands at 6 k-points) to 2.9 min (bands at 10 k-points) on 32 vCPUs (Intel Xeon), summing to 7.1 min.", "HSE06 single point with band energies, 3 runs (22 atoms, 12 k-points, spin-polarised): from 56 s (bands at 6 k-points) to 91 s (bands at 7 k-points) on 16 vCPUs (Intel Xeon), summing to 3.9 min.", "PBEsol+U single point, 4 runs (22 atoms, spin-polarised): from 17 s (8 k-points) to 32 s (4 k-points, cell with vacuum) on 4 vCPUs (Intel Xeon), summing to 97 s.", "PBEsol+U search for the lowest filling of the orbitals, 2 runs (22 atoms, spin-polarised, light settings): 26 s (8 k-points) and 29 s (4 k-points, cell with vacuum) on 4 vCPUs (Intel Xeon).", "r²SCAN+U+rVV10+SOC single point with band energies, 2 runs (22 atoms, 8 k-points, cell with vacuum): 93 s (with a search for the band edges over many further k-points) and 2.4 min (bands at 12 k-points) on 16 vCPUs (Intel Xeon).", "Together these used 26 vCPU-hours."]}}